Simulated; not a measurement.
{"formula": "GaTiI4", "space_group": "C2/m", "property": "orbital make-up of the electronic states", "method": {"name": "r²SCAN+U+rVV10 (U = 1.4 eV on Ti), with Löwdin's projections of the states", "program": "our DFT code", "known_error": "In our tests on eleven compounds of Cr to Ni, VASP's U, which acts on other orbitals than our DFT code's, gave the d states 1 to 9 points more of the valence edge, in one made the lowest empty state another band's, and moved the d states' centre up by up to 0.4 eV and the anion's p down by up to 0.6 in the five where those were compared, while another choice of orbitals often changes a share by 10 to 60% of itself."}, "notes": ["Our DFT code projects the states on free atoms' orbitals, made orthogonal by Löwdin's method, and our own script averages over energy, so counts and shares are approximate.", "A shell's centre is the mean energy of the middle 80% of its filled states, over all its element's atoms, and its marks are the means around their 10% and 90% points. Its count includes its share of the bonds, so a formally empty shell has one too.", "Energies are from the valence-band top, and states are counted down to −17 eV. A shell may have gaps between its marks, so its centre is a mean and needn't be a level. Weight in a distant band can pull a mark far out, and the centre too.", "The U lowers the filled states of the shell that it acts on and raises the empty ones, so these figures depend on its size.", "The shares of the highest filled and the lowest empty state are means over any states that are degenerate with them. Those within 0.3 eV can differ, since a flatter band nearby can outweigh that state.", "The rest of the states lies in shells that aren't named, such as most elements' outer s, or in no orbital, as between the atoms. Most metals' empty p shells aren't projected on, so their neighbours' counts and shares take in part of that weight.", "These states are calculated without spin–orbit coupling, which would split I 5p.", "The remaining notes are on the crystal's structure and ground state.", "In our tests on five chlorides and bromides, the gap in r²SCAN with a U was up to 1.5 eV too narrow.", "r²SCAN+U+rVV10 can choose the wrong magnetic order, or give one to a crystal that really has none.", "A U can give moments to a compound with one d electron that really has none, as it does the metal SrVO₃, and VO₂, whose ions really pair."], "caution": "The crystal's structure or ground state is in some doubt; see the notes after the results.", "structure": {"cell": {"a": 15.06, "b": 4.205, "c": 7.666, "beta": 117.66}, "sites": [["Ga", "2a", 0, 0, 0], ["Ti", "2d", 0, 0.5, 0.5], ["I", "4i", 0.1217, 0, 0.7617], ["I", "4i", 0.3762, 0, 0.6766]], "relaxed_in": "r²SCAN+U+rVV10 (U = 1.4 eV on Ti)", "starting_structure": "a calculated one from the Alexandria database"}, "values": {"filled_shells": {"Ga 4s": {"electrons_per_atom": 1.9, "centre_eV": -4.2, "lower_mark_eV": -6.5, "upper_mark_eV": -0.7}, "Ga 4p": {"electrons_per_atom": 1.2, "centre_eV": null, "lower_mark_eV": null, "upper_mark_eV": -2.4}, "Ti 3d": {"electrons_per_atom": 2.6, "centre_eV": -2.61, "lower_mark_eV": -5.3, "upper_mark_eV": -1.2}, "I 5p": {"electrons_per_atom": 5.2, "centre_eV": -3.28, "lower_mark_eV": -4.9, "upper_mark_eV": -1.8}}, "shares_within_0.3_eV_of_the_valence_band_top_percent": {"I 5p": 56, "Ga 4s": 34, "Ti 3d": 7, "Ga 4p": 1, "the rest": 2}, "shares_within_0.3_eV_of_the_conduction_band_bottom_percent": {"Ti 3d": 82, "I 5p": 12, "Ga 4s": 2, "Ga 4p": 2, "the rest": 1}, "shares_of_the_highest_filled_state_percent": {"I 5p": 62, "Ga 4s": 36, "the rest": 2}, "shares_of_the_lowest_empty_state_percent": {"Ti 3d": 89, "I 5p": 7, "Ga 4p": 2, "the rest": 2}}, "ground_state": {"method": "r²SCAN+U+rVV10", "program": "our DFT code", "energy_above_hull_meV_per_atom": 51, "magnetic_order": "antiferromagnetic"}, "notes_on_the_results": {"notes": ["Part of Ga 4p lies far down, among the s bands, which pull its lower mark down to −13.5 eV, and can pull its centre too, which comes out at −5.30 eV, so neither is given as a value.", "The remaining notes are on the crystal's structure and ground state.", "The electrons with a U may settle in several states, and this is the lowest that a search found in this cell."]}, "run_times": {"this_property": ["Our DFT code, r²SCAN+U+rVV10 single point with density of states (12 atoms, 7×7×7 k-mesh, 14×14×14 k-mesh for the density of states, spin-polarised): 9.9 min on 16 vCPUs (Intel Xeon)."]}}